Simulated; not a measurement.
{"material": "Fm-3m Pt(111) on Fm-3m AcH₂(111)", "family": "joints between two conductors", "design": {"substrate": "AcH2", "film": "Pt", "fit": 1}, "method": "Our DFT code. r²SCAN+rVV10 with PAW at 480 eV and a dipole correction, on two stoichiometric slabs that meet at one interface, in vacuum. Each slab is about 12 Å thick. The learned potential PET-MAD, with D3, thins the strained film, relaxes each slab's far face, and searches the placings of a few stored endings. It moves a magnetic metal, and some other magnets, only as a whole, and those thin as a usual metal does. For up to three pairs of endings, DFT then relaxes up to 6 Å on each side of the interface, with the rest of the film rigid, and the same atoms of each slab alone. The values are those of the pair with the highest work of separation less the cost of its two cuts, which is the potential's less what the bare slabs gain in DFT. The crystals were relaxed once beforehand in VASP's r²SCAN+rVV10, and PET-MAD ranked their faces.", "check_against_measurements": {"summary": "The works were compared with published values for 30 pairs. The 6 pairs of solid elements, whose values rest on estimated surface energies, were 0.27 J/m² off (root mean square), but the 24 of a metal on a carbide, nitride or boride, mostly measured as liquid drops and then raised by 28% (the median by which the solid metals' calculated surface energies exceed their liquids' measured surface tensions), were 1.3 J/m² too high on average, and their differences hardly beat predicting none (1.15 against 1.26 J/m²). The work functions of 41 faces, nearly all of elements, were 0.31 eV off, and 0.11 eV too low on average. Works between other compounds, and the distance, are unchecked. About a fifth of the library was added after this comparison: most of its magnets, ordered alloys and semimetals, every crystal of over 24 atoms, and those with Pr, Nd or a noble gas.", "properties": {"work of separation": {"bar": "missed, with an error in a change of 1.18 J/m², against a bar of 0.45 and 1.44 for predicting no change", "least_change_taken_as_resolved": "1.45 J/m²"}, "contact potential": {"bar": "missed, with an error in a change of 0.41 eV, against a bar of 0.30 and 0.82 for predicting no change", "least_change_taken_as_resolved": "0.45 eV"}}}, "no_result": "In the learned potential PET-MAD the two crystals' atoms mix at once, so the search found no abrupt interface."}